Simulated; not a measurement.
{"formula": "Bi12SiO20", "space_group": "I23", "property": "vacancy", "of": {"defect": "O vacancy", "site": ["O", "24f", 0.0136, 0.3667, 0.7503], "charge": 0}, "method": {"name": "r²SCAN supercell, relaxed in a fixed cell", "program": "dft", "known_error": "In 25 pure metals the vacancy's energy was 0.3 eV from the measured one on average and up to 1.1 eV off, and O's in twelve oxides 0.8 eV and up to 1.9; no alloy or metallic compound was checked, and of magnetic compounds only two oxides, whose O vacancies were 0.3 and 0.9 eV too high."}, "notes": ["It is in a supercell of 66 atoms that repeats every 10.1 Å.", "In the compound the chemical potential of O is at most its element's, and wherever it is lower, the vacancy costs less by as much.", "Only the neutral defect was calculated, though in a crystal with a gap a charged one may cost less.", "An element's sites are numbered in the order in which the structure lists them.", "The values leave out spin–orbit coupling.", "The remaining notes are on the crystal's structure and ground state.", "With spin–orbit coupling a gap in r²SCAN is usually too narrow, so it needn't be nearer the real one than the gap without."], "caution": "The crystal's structure or ground state is in some doubt; see the notes after the results.", "structure": {"cell": {"a": 10.147}, "sites": [["Bi", "24f", 0.0162, 0.1759, 0.3178], ["Si", "2a", 0, 0, 0], ["O", "8c", 0.1972, 0.1972, 0.1972], ["O", "8c", 0.4061, 0.4061, 0.4061], ["O", "24f", 0.0136, 0.3667, 0.7503]], "relaxed_in": "r²SCAN", "starting_structure": "a measured one from the Crystallography Open Database"}, "values": {"formation_energy_with_its_atom_put_in_its_element_eV": 3.28, "the_same_with_no_atom_moved_eV": 3.63, "element_as": "O₂ molecules", "change_of_net_moment_muB": 0.0}, "ground_state": {"method": "r²SCAN", "program": "dft", "energy_above_hull_meV_per_atom": 0, "magnetic_order": "none"}, "notes_on_the_results": {"notes": ["Of the sites that DFT relaxed, the cheapest is O3.", "Relaxing moves the nearest atoms: 2 Bi by 0.16 to 0.28 Å inwards. The only distance that shortens by 0.4 Å or more, to under 3.6 Å, is Bi–Bi, from 3.72 to 3.26 Å.", "The crystal's gap in r²SCAN is 2.91 eV, and the vacancy leaves 2.0 electrons in it, about 0.9 eV above the valence band.", "A learned potential (PET-OMat) gave DFT its first guesses, and found no other low minimum by pushing the atoms around this vacancy. Also relaxed: O1, 0.60 eV higher (its largest move is Bi's 0.19 Å and its highest filled level lies about 0.9 eV above the valence band); O2 from the undistorted crystal, 2.13 eV higher (its largest move is Si's 0.09 Å and its highest filled level lies about 1.6 eV above the valence band); O2 from its first guess, 2.24 eV higher (its largest move is O's 1.02 Å, its shortest new contact is O–Si at 1.69 Å and its highest filled level lies about 2.8 eV above the valence band).", "The remaining notes are on the crystal's structure and ground state.", "The ground state's band edges weren't searched for again with spin–orbit coupling, so its gap with that may be too wide.", "Without spin–orbit coupling, a wide gap in r²SCAN of an oxide of Bi is typically within about 10% of the measured edge of absorption."]}, "run_times": {"this_property": ["The learned potential PET-OMat, relaxations of a supercell with a vacancy (65 atoms, 3 defect positions): 65 s on 16 vCPUs (Intel Xeon).", "r²SCAN relaxation in a fixed cell, 6 runs (2×2×2 k-mesh): from 27 s (65 atoms, 6 steps) to 42 s (65 atoms, 8 steps) on 16 vCPUs (AMD EPYC), summing to 3.6 min.", "r²SCAN single point, 12 runs (65 atoms): from 26 s (2×2×2 k-mesh, spin-polarised) to 76 s (3×3×3 k-mesh) on 16 vCPUs (AMD EPYC), summing to 6.9 min.", "r²SCAN single point, 4 runs: from 11 s (33 atoms, 16 k-points) to 53 s (65 atoms, 2×2×2 k-mesh) on 4 vCPUs (AMD EPYC), summing to 2.2 min.", "Together these used 3.2 vCPU-hours.", "Its runs, timed or not, include those on the perfect crystal, but not any shared ones behind its element's energy."]}}